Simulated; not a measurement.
{"material": "amorphous Mg₀.₈B₀.₂O₁.₁ on GaN", "family": "amorphous insulators on GaN and silicon carbide", "design": {"channel": "GaN", "host": "Mg", "guest": "B", "share": 0.2, "nitrogen": 0}, "what": "one cell of amorphous Mg₀.₈B₀.₂O₁.₁", "formula": "Mg48B12O66", "method": "Quenched from the melt with the learned potential PET-MAD, which also gave the vibrations, and relaxed with its cell in r²SCAN (our DFT code). The gap with vibrations is from one snapshot, so its difference from the gap at rest is noisy. A gap is at Γ. It passes over one filled level for every 20 anions, and up to as many empty ones that are spread over fewer than ten atoms. The optical permittivity is from r²SCAN in VASP.", "check_against_measurements": {"summary": "Barriers for holes were compared with 18 photoemission values from three groups, mostly of simple oxides on GaN. A change of insulator within one group's values was 0.63 eV off, against 1.03 eV for predicting no change, but among the metal oxides alone it was hardly better than predicting no change. Barriers for electrons failed the same check (1.6 eV off, no better than no change), and oxynitrides, the interface's own dipole and the other properties are unchecked.", "properties": {"barrier for holes": {"bar": "missed, with an error in a change of 0.63 eV, where 0.5 was allowed and predicting no change gives 1.03", "least_change_taken_as_resolved": "0.65 eV"}}, "failed": {"barrier for electrons": "an error in a change of 1.63 eV, against a bar of 0.50 and 1.60 for predicting no change"}}, "known_limit": "Against 12 measured cases on GaN and SiC, ten of this method's conduction edges were within about 0.8 eV, as often high as low. MgO's was about 3 eV too low, and that of an oxide of Al and Ti 1.5 eV too high. So a change in the barrier for electrons between insulators was no better than predicting none.", "caveats": ["By our own rule, a cell is partly crystallised if its cations' strongest Bragg peak is over half a perfect crystal's. Glassy ones have 0.15 to 0.4 of it, and some lie between.", "The hybrid's gaps of these glasses can miss those of real films by about 2 eV either way. Silica's is 9.9 eV against a measured 8.9 (Afanas'ev and Stesmans, 2000), and MgO's barriers on GaN are 2.3 eV for holes and 0.1 for electrons, against a measured 1.2 and 2.8 (Supardan and colleagues, 2019)."], "quench_ps": 14.1, "partly_crystallised": false, "density_g_cm3": 2.73, "optical_permittivity_zz": 2.686, "gap_ev": {"r2scan": 3.687, "hse06": 4.714, "dielectric_dependent_pbe0": 6.612, "dielectric_dependent_pbe0_with_vibrations": 6.165}, "cations": {"B": {"anions_around": 3.0, "median_bond_angstrom": 1.382}, "Mg": {"anions_around": 4.604, "median_bond_angstrom": 2.019}}, "largest_force_left_ev_angstrom": 0.052, "structure_from_learned_potential": {"lattice_angstrom": [[11.3, 0.0, 0.0], [0.0, 11.3, 0.0], [0.0, 0.0, 11.3]], "sites_fractional": [["O", 0.3512, 0.1398, 0.3313], ["Mg", 0.8796, 0.8704, 0.5678], ["O", 0.8552, 0.566, 0.0226], ["Mg", 0.3612, 0.48, 0.5876], ["O", 0.7569, 0.9043, 0.6904], ["O", 0.677, 0.5509, 0.6291], ["O", 0.1279, 0.7943, 0.6547], ["O", 0.2608, 0.339, 0.6625], ["B", 0.7122, 0.392, 0.3178], ["Mg", 0.2328, 0.5421, 0.9582], ["O", 0.9942, 0.3901, 0.4385], ["O", 0.8856, 0.689, 0.5612], ["O", 0.859, 0.8951, 0.1889], ["O", 0.5711, 0.3319, 0.7429], ["Mg", 0.7182, 0.2377, 0.7216], ["O", 0.5932, 0.5992, 0.9198], ["Mg", 0.4595, 0.703, 0.8694], ["O", 0.4658, 0.3248, 0.5123], ["B", 0.9775, 0.1627, 0.9976], ["Mg", 0.562, 0.6892, 0.6326], ["B", 0.8985, 0.3812, 0.7386], ["Mg", 0.3556, 0.3052, 0.3771], ["Mg", 0.4344, 0.7248, 0.4297], ["Mg", 0.2744, 0.6923, 0.6828], ["Mg", 0.6262, 0.3965, 0.5548], ["B", 0.3734, 0.8968, 0.0368], ["O", 0.6494, 0.3485, 0.0072], ["Mg", 0.2167, 0.3018, 0.8291], ["Mg", 0.895, 0.2441, 0.5035], ["Mg", 0.602, 0.1659, 0.4501], ["O", 0.7828, 0.7194, 0.7891], ["O", 0.2654, 0.5762, 0.1968], ["O", 0.2834, 0.6808, 0.8659], ["O", 0.81, 0.402, 0.2457], ["Mg", 0.597, 0.4981, 0.7771], ["O", 0.1985, 0.3732, 0.9841], ["O", 0.366, 0.0913, 0.6913], ["O", 0.5866, 0.5712, 0.1876], ["O", 0.0171, 0.5303, 0.1484], ["Mg", 0.9014, 0.8088, 0.3361], ["Mg", 0.7425, 0.6378, 0.4657], ["O", 0.3828, 0.3987, 0.2286], ["O", 0.0642, 0.3078, 0.2567], ["O", 0.812, 0.8941, 0.9847], ["Mg", 0.5524, 0.736, 0.1472], ["Mg", 0.6383, 0.2373, 0.1437], ["Mg", 0.3567, 0.3003, 0.0434], ["Mg", 0.9007, 0.235, 0.2123], ["O", 0.9494, 0.2809, 0.0295], ["Mg", 0.9851, 0.9412, 0.9808], ["O", 0.5603, 0.023, 0.5527], ["O", 0.588, 0.8103, 0.7658], ["O", 0.067, 0.874, 0.8434], ["Mg", 0.2048, 0.1522, 0.6236], ["O", 0.1986, 0.3709, 0.4108], ["Mg", 0.3981, 0.9776, 0.5731], ["O", 0.4535, 0.8097, 0.0221], ["O", 0.2649, 0.8104, 0.3132], ["Mg", 0.7436, 0.6844, 0.9463], ["Mg", 0.4662, 0.0736, 0.2184], ["O", 0.719, 0.7554, 0.1067], ["Mg", 0.814, 0.3908, 0.9745], ["Mg", 0.1143, 0.412, 0.5835], ["Mg", 0.9538, 0.5237, 0.3185], ["O", 0.7962, 0.916, 0.422], ["O", 0.3045, 0.9524, 0.9602], ["Mg", 0.2335, 0.55, 0.3874], ["O", 0.0312, 0.8682, 0.437], ["B", 0.7973, 0.8511, 0.0978], ["O", 0.6224, 0.3116, 0.2986], ["O", 0.0468, 0.1694, 0.5552], ["O", 0.2543, 0.0332, 0.4858], ["O", 0.3527, 0.8092, 0.5593], ["O", 0.7221, 0.2511, 0.5463], ["O", 0.8376, 0.6505, 0.3182], ["Mg", 0.1974, 0.8632, 0.4816], ["O", 0.1991, 0.5701, 0.5714], ["O", 0.376, 0.2418, 0.8786], ["O", 0.6551, 0.1135, 0.8349], ["Mg", 0.4234, 0.2574, 0.6843], ["B", 0.2536, 0.0779, 0.3707], ["Mg", 0.053, 0.6798, 0.5282], ["O", 0.0528, 0.0953, 0.0639], ["B", 0.3431, 0.4933, 0.1608], ["O", 0.8081, 0.4319, 0.8062], ["O", 0.6845, 0.475, 0.4036], ["O", 0.8903, 0.1444, 0.3568], ["O", 0.0621, 0.6131, 0.9634], ["Mg", 0.1551, 0.7687, 0.9381], ["Mg", 0.7804, 0.0316, 0.281], ["B", 0.3604, 0.8485, 0.2542], ["O", 0.484, 0.1824, 0.0871], ["Mg", 0.5482, 0.2338, 0.9071], ["B", 0.0629, 0.8755, 0.7225], ["B", 0.9797, 0.5749, 0.0418], ["Mg", 0.0813, 0.3724, 0.1026], ["O", 0.6057, 0.0495, 0.3139], ["O", 0.9207, 0.1054, 0.9063], ["O", 0.5998, 0.7435, 0.4773], ["Mg", 0.1632, 0.9889, 0.1472], ["B", 0.0859, 0.3486, 0.3669], ["Mg", 0.9925, 0.1194, 0.7342], ["O", 0.7731, 0.1346, 0.1264], ["Mg", 0.629, 0.9115, 0.436], ["O", 0.9783, 0.4566, 0.6891], ["O", 0.4405, 0.5912, 0.7056], ["Mg", 0.2992, 0.0806, 0.8478], ["Mg", 0.0217, 0.0483, 0.4242], ["O", 0.4029, 0.5559, 0.4274], ["B", 0.7147, 0.8105, 0.7504], ["Mg", 0.7615, 0.0642, 0.9652], ["O", 0.3846, 0.4903, 0.0441], ["O", 0.995, 0.958, 0.6675], ["Mg", 0.7607, 0.5907, 0.1841], ["Mg", 0.1417, 0.7074, 0.2148], ["O", 0.3491, 0.936, 0.1616], ["O", 0.0854, 0.6325, 0.3611], ["Mg", 0.5207, 0.4831, 0.3235], ["Mg", 0.5568, 0.4882, 0.0419], ["Mg", 0.8425, 0.5871, 0.6938], ["O", 0.8917, 0.2623, 0.7176], ["O", 0.4712, 0.8124, 0.2794], ["O", 0.1503, 0.1498, 0.7935], ["Mg", 0.6114, 0.9938, 0.7146], ["O", 0.1063, 0.8339, 0.0934], ["O", 0.1574, 0.0574, 0.3038]]}, "structure_after_r2scan": {"lattice_angstrom": [[11.433, -0.013, -0.031], [-0.013, 10.992, -0.037], [-0.031, -0.037, 11.388]], "sites_fractional": [["O", 0.3607, 0.1351, 0.3379], ["Mg", 0.8809, 0.8779, 0.5644], ["O", 0.8566, 0.5772, 0.0256], ["Mg", 0.3569, 0.4765, 0.5888], ["O", 0.7507, 0.9105, 0.6817], ["O", 0.6857, 0.5446, 0.6368], ["O", 0.1231, 0.7932, 0.6503], ["O", 0.2664, 0.3324, 0.6636], ["B", 0.711, 0.393, 0.3173], ["Mg", 0.2326, 0.5455, 0.9577], ["O", 0.9946, 0.3987, 0.4372], ["O", 0.888, 0.6908, 0.5613], ["O", 0.8664, 0.8975, 0.1915], ["O", 0.579, 0.3225, 0.7426], ["Mg", 0.7149, 0.2142, 0.7137], ["O", 0.6008, 0.5985, 0.9156], ["Mg", 0.4607, 0.6932, 0.8614], ["O", 0.4698, 0.314, 0.5138], ["B", 0.9783, 0.1621, 0.0045], ["Mg", 0.5705, 0.6767, 0.6376], ["B", 0.8957, 0.3804, 0.7428], ["Mg", 0.3564, 0.3092, 0.3781], ["Mg", 0.4361, 0.7148, 0.4355], ["Mg", 0.2728, 0.6929, 0.6771], ["Mg", 0.626, 0.3936, 0.5593], ["B", 0.3768, 0.89, 0.0318], ["O", 0.6528, 0.3514, 0.0012], ["Mg", 0.2244, 0.3026, 0.8309], ["Mg", 0.891, 0.254, 0.5024], ["Mg", 0.5907, 0.167, 0.4499], ["O", 0.7871, 0.7268, 0.7897], ["O", 0.2631, 0.5738, 0.1988], ["O", 0.285, 0.6781, 0.8603], ["O", 0.8065, 0.4043, 0.244], ["Mg", 0.6424, 0.4785, 0.7941], ["O", 0.203, 0.372, 0.9863], ["O", 0.3668, 0.0798, 0.6947], ["O", 0.5875, 0.5704, 0.1884], ["O", 0.0207, 0.5483, 0.1481], ["Mg", 0.9045, 0.8118, 0.3395], ["Mg", 0.7467, 0.6388, 0.4657], ["O", 0.3821, 0.3924, 0.222], ["O", 0.0571, 0.323, 0.2534], ["O", 0.8161, 0.8854, 0.9888], ["Mg", 0.5487, 0.7394, 0.1549], ["Mg", 0.6419, 0.2388, 0.1398], ["Mg", 0.3603, 0.2981, 0.0454], ["Mg", 0.9019, 0.2374, 0.2118], ["O", 0.9513, 0.2851, 0.0326], ["Mg", 0.9884, 0.9349, 0.9819], ["O", 0.5524, 0.0217, 0.5529], ["O", 0.591, 0.8075, 0.7645], ["O", 0.0681, 0.8755, 0.8394], ["Mg", 0.2057, 0.1509, 0.6289], ["O", 0.1963, 0.364, 0.4086], ["Mg", 0.3902, 0.9757, 0.5636], ["O", 0.4579, 0.8021, 0.0208], ["O", 0.2411, 0.836, 0.2935], ["Mg", 0.7433, 0.7009, 0.9483], ["Mg", 0.4688, 0.0734, 0.2171], ["O", 0.713, 0.7636, 0.1173], ["Mg", 0.8186, 0.3948, 0.9813], ["Mg", 0.1113, 0.3906, 0.5829], ["Mg", 0.9553, 0.527, 0.3142], ["O", 0.7902, 0.9109, 0.4217], ["O", 0.3064, 0.9336, 0.9481], ["Mg", 0.2294, 0.5487, 0.3898], ["O", 0.0254, 0.8902, 0.4332], ["B", 0.7994, 0.8524, 0.1051], ["O", 0.6205, 0.3125, 0.2944], ["O", 0.0504, 0.1946, 0.563], ["O", 0.2453, 0.0402, 0.4861], ["O", 0.3384, 0.8073, 0.542], ["O", 0.7215, 0.2453, 0.5434], ["O", 0.8381, 0.6516, 0.3195], ["Mg", 0.1866, 0.8603, 0.4693], ["O", 0.1959, 0.5603, 0.5712], ["O", 0.3799, 0.2393, 0.8796], ["O", 0.6523, 0.101, 0.8377], ["Mg", 0.4279, 0.2505, 0.6857], ["B", 0.255, 0.0873, 0.3729], ["Mg", 0.0525, 0.6631, 0.5371], ["O", 0.0504, 0.0939, 0.0733], ["B", 0.343, 0.4933, 0.1596], ["O", 0.817, 0.4429, 0.8155], ["O", 0.6846, 0.4739, 0.4067], ["O", 0.8935, 0.1504, 0.3586], ["O", 0.0619, 0.6093, 0.9561], ["Mg", 0.1724, 0.7847, 0.9326], ["Mg", 0.7801, 0.0324, 0.2876], ["B", 0.347, 0.8517, 0.2467], ["O", 0.4897, 0.1807, 0.0843], ["Mg", 0.5502, 0.2283, 0.9077], ["B", 0.0612, 0.8768, 0.7196], ["B", 0.9806, 0.5846, 0.0384], ["Mg", 0.084, 0.3813, 0.1003], ["O", 0.6053, 0.0447, 0.3143], ["O", 0.9235, 0.1023, 0.9125], ["O", 0.5977, 0.7365, 0.4811], ["Mg", 0.1499, 0.9799, 0.1688], ["B", 0.0833, 0.3532, 0.3652], ["Mg", 0.9938, 0.1235, 0.7447], ["O", 0.7749, 0.1337, 0.1262], ["Mg", 0.6279, 0.9099, 0.4415], ["O", 0.9744, 0.4497, 0.684], ["O", 0.4316, 0.6007, 0.693], ["Mg", 0.2998, 0.0742, 0.849], ["Mg", 0.0309, 0.0681, 0.4274], ["O", 0.3988, 0.5416, 0.4235], ["B", 0.7166, 0.815, 0.7465], ["Mg", 0.7642, 0.0596, 0.9648], ["O", 0.3861, 0.4973, 0.0446], ["O", 0.9937, 0.9639, 0.6677], ["Mg", 0.7594, 0.5955, 0.1852], ["Mg", 0.1336, 0.6996, 0.2066], ["O", 0.3529, 0.9386, 0.1509], ["O", 0.0867, 0.6418, 0.3648], ["Mg", 0.5223, 0.4788, 0.3196], ["Mg", 0.5567, 0.4925, 0.0396], ["Mg", 0.8496, 0.5926, 0.6966], ["O", 0.8803, 0.2581, 0.7283], ["O", 0.4482, 0.8002, 0.2815], ["O", 0.153, 0.1487, 0.7968], ["Mg", 0.5945, 0.9853, 0.7154], ["O", 0.1036, 0.831, 0.0862], ["O", 0.1592, 0.0851, 0.3044]]}, "run_times": ["r²SCAN and HSE06 on the channel's crystal in our DFT code (4 atoms): 11 s on 16 vCPUs (Intel Xeon).", "melt, quench and vibrations of the glass with PET-MAD, 6 runs (126 atoms): 6,034 to 6,308 s each on 4 vCPUs (AMD EPYC).", "r²SCAN relaxation of the glass in our DFT code, 6 runs (126 atoms): 166 to 426 s each on 16 vCPUs (AMD EPYC).", "levels of the glass in our DFT code, once with HSE06 and twice with dielectric-dependent PBE0, 6 runs (126 atoms): 263 to 606 s each on 16 vCPUs (AMD EPYC, Intel Xeon).", "melt and quench of the insulator on the channel with PET-MAD, 10 runs (324 atoms): 1,649 to 8,373 s each on 16 vCPUs (AMD EPYC).", "r²SCAN relaxation of the stack in our DFT code, 10 runs (414 atoms): 363 to 1,148 s each on 16 vCPUs (AMD EPYC, Intel Xeon)."]}